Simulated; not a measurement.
{"formula": "Rb4NaCuO2Se", "space_group": "P4/mmm", "property": "orbital make-up of the electronic states", "method": {"name": "r²SCAN+rVV10, with Löwdin's projections of the states", "program": "our DFT code", "known_error": "In our tests on 61 crystals, our DFT code and VASP agreed within 0.05 eV on a centre and 1 point on a share nine times in ten, but another choice of orbitals often changes a share by 10 to 60% of itself, and typically moves a centre by 0.1 eV, or by 0.3 for an early metal's d and 0.7 for a metal's p."}, "notes": ["Our DFT code projects the states on free atoms' orbitals, made orthogonal by Löwdin's method, and our own script averages over energy, so counts and shares are approximate.", "A shell's centre is the mean energy of the middle 80% of its filled states, over all its element's atoms, and its marks are the means around their 10% and 90% points. Its count includes its share of the bonds, so a formally empty shell has one too.", "What a shell has below the lowest energy that is counted, as in the 2s bands of N, O and F, is left out, so its count can be short.", "Energies are from the valence-band top, and states are counted down to −12 eV, or −17 for Rb 4p. A shell may have gaps between its marks, so its centre is a mean and needn't be a level. Weight in a distant band can pull a mark far out, and the centre too.", "The shares of the highest filled and the lowest empty state are means over any states that are degenerate with them. Those within 0.3 eV can differ, since a flatter band nearby can outweigh that state.", "These states are calculated without spin–orbit coupling, which would split Rb 4p and Se 4p.", "The remaining notes are on the crystal's structure and ground state.", "r²SCAN binds monovalent Cu in oxides too weakly against divalent Cu and the metal, by about 0.1 eV for each Cu atom in our test against measurement. So it makes Cu₂O unstable against CuO and Cu, though the real one is stable.", "r²SCAN+rVV10 puts Cu's and Ag's filled d levels too high, so such a compound's gap is typically 0.6 to 1.1 eV too narrow, and can close."], "caution": "Some of these results are doubtful; see the notes after them.", "values": {"filled_shells": {"Rb 4p": {"electrons_per_atom": 6.0, "centre_eV": -11.43, "lower_mark_eV": -11.8, "upper_mark_eV": -11.1}, "Cu 3d": {"electrons_per_atom": 9.5, "centre_eV": -1.88, "lower_mark_eV": -3.5, "upper_mark_eV": -0.2}, "O 2p": {"electrons_per_atom": 5.3, "centre_eV": -2.21, "lower_mark_eV": -4.1, "upper_mark_eV": -0.2}, "Se 4p": {"electrons_per_atom": 5.3, "centre_eV": -1.33, "lower_mark_eV": -1.5, "upper_mark_eV": -1.2}}, "shares_within_0.3_eV_of_the_valence_band_top_percent": {"O 2p": 52, "Cu 3d": 43, "Se 4p": 1, "the rest": 4}, "shares_within_0.3_eV_of_the_conduction_band_bottom_percent": {"Cu 3d": 11, "O 2p": 6, "Se 4p": 3, "the rest": 80}, "shares_of_the_highest_filled_state_percent": {"O 2p": 58, "Cu 3d": 38, "Se 4p": 1, "the rest": 3}, "shares_of_the_lowest_empty_state_percent": {"Cu 3d": 15, "O 2p": 4, "the rest": 81}}, "structure": {"cell": {"a": 5.669, "c": 7.991}, "sites": [["Rb", "4i", 0, 0.5, 0.2541], ["Na", "1a", 0, 0, 0], ["Cu", "1b", 0, 0, 0.5], ["O", "2g", 0, 0, 0.2765], ["Se", "1c", 0.5, 0.5, 0]], "relaxed_in": "r²SCAN+rVV10", "starting_structure": "a calculated one from the Open Quantum Materials Database"}, "ground_state": {"method": "r²SCAN+rVV10", "program": "our DFT code", "energy_above_hull_meV_per_atom": 47, "magnetic_order": "none"}, "notes_on_the_results": {"notes": ["The highest energy at which Rb 4p holds most of the states is −11.01 eV, with no empty range between that and the next filled states.", "The rest of the states lies in shells that aren't named, such as most elements' outer s, or in no orbital, as between the atoms. At the conduction-band bottom it is so large that the named shells are a poor description. Most metals' empty p shells aren't projected on, so their neighbours' counts and shares take in part of that weight."]}, "run_times": {"this_property": ["Our DFT code, r²SCAN+rVV10 single point with density of states (9 atoms, 100 k-points, 700-point k-mesh for the density of states): 18 s on 16 vCPUs (Intel Xeon)."]}}